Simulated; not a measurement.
{"reaction": "[Ca(C₆H₅O₇)(H₂O)₅]⁻ ⇌ [Ca(C₆H₅O₇)(OH)(H₂O)₃]²⁻ + H₂O + H⁺", "what": "Loss of a proton from Ca(II) with 1 × citrate, at a net charge of −1", "ligand": {"name": "citrate", "as_a_neutral_molecule": "C₆H₈O₇", "SMILES_without_its_movable_protons,_and_with_its_donors_numbered": "[O-:1]C(CC([O-:4])=[O:5])(CC([O-:6])=[O:7])C([O-:2])=[O:3]"}, "about": "An equilibrium in water at 25 °C and infinite dilution, of the sort that decides what wet etches, cleans and polishes dissolve and keep in solution. A complex here has one central atom, and is given in its lowest form found, with whatever number of bound waters that has. Ions and ligands are crossed to fill series, so many of these species would really precipitate, polymerise or react further, or form too slowly to be seen, and none of that is considered.", "series": ["Loss of a proton from M(II) with 1 × citrate, at a net charge of −1", "Loss of a proton from Ca(II) with 1 × L, at a net charge of −1", "Loss of a proton from Ca(II) with n × citrate, at a net charge of +2 − 3n", "Loss of a proton from Ca(II) with 1 × citrate, at a net charge of q"], "method": {"solvent": "There are two models of the water, both inside a continuum. The fuller one gives each solute 12 explicit outer waters, beyond any that are bound to its centre. The other has no outer waters. The continuum has no hydrogen bonds, and hydrates small or highly charged ions too weakly, so without outer waters a reaction that neutralises charge is often too favourable by many powers of ten.", "structures": "The learned potential OrbMol-v2, with a cheap continuum and corrections from DFT, searched the number of bound waters, the donors, the protons' places, the shape and the conformation. The lowest forms were then relaxed in B3LYP-D4 by PySCF, in C-PCM water with SMD's radii, with def2-SVP on H to F, def2-TZVP on heavier atoms (less the main groups' f functions), and diffuse functions on N, chalcogens and halogens. They were ranked by their free energy in ωB97M-V, the main method, less 8 kJ/mol for each bound water, which is our estimate of its gain from outer waters. The lowest was given outer waters, as were any close second and any likely form with one or two more bound waters, which may last only among outer ones. The lowest of those was then taken, by that method and the potential's vibrations, or by DFT's own where those were in doubt. It's used in every method. The model with no outer waters uses the form from which that cluster was begun, which needn't be its own lowest. Except under its clusters, a species is described below as it is with no outer waters.", "outer_waters": "The learned potential searched about 250 arrangements of the outer waters on that form, and B3LYP-D4 relaxed the whole of the likeliest cluster in which the solute keeps its protons and ligands. Its vibrations are from one-sided differences of DFT's forces, less the potential's estimate of their anharmonic error. A solute X has the chemical potential of X(H₂O)₁₂, less that of (H₂O)₁₂ at a twelfth of the liquid's concentration. One minimum so stands for the liquid's many arrangements. Bound waters may come off as it relaxes, which leaves more than 12 outer ones, and those further ones are subtracted at water's own chemical potential. The solute's conformation isn't searched again among the waters, so it may keep an inner hydrogen bond that they would really open. A free ligand, or an ion with only water's ligands, usually has the mean of two or three independent searches. Any CCSD(T) value with outer waters is ωB97M-V's, plus what CCSD(T) changes in the reaction without them, in which each proton is for this counted as H₃O⁺ less H₂O. There is none if a species has another form among the waters.", "free_energies": "All methods share the terms for nuclear motion: a rigid rotor with B3LYP-D4's unscaled harmonic vibrations, from differences of its forces, with Grimme's free-rotor entropy for modes under about 100 cm⁻¹. Small imaginary wavenumbers, which waters' nearly free turns often give, count as real. The terms include the spin's multiplicity and the symmetry number, which for a complex and its clusters is that of its donors on the nearest ideal polyhedron, halved if it's chiral and its ligand isn't. A linear complex has the whole molecule's, if that is larger. Other forms, conformers and orbital degeneracy aren't counted. Solutes are at 1 mol/L, and water is the pure liquid.", "energies": "Final energies are single points by PySCF, in the def2-TZVPD basis with density fitting, in SMD's continuum of water at 25 °C, with SMD18's radii for Br and I and at least 2 Å for each metal. Elements past Kr have def2's scalar-relativistic core potentials, and there is no other relativity, no spin–orbit coupling and no counterpoise correction. The second continuum is C-PCM, with 1.2 times the van der Waals radii (1.32 Å for H, and at least 2.4 Å for metals) and no surface tensions. The values in a vacuum are on the same structures. There most ions with two or more negative charges don't bind their last electrons, which only the basis holds in.", "water": "With outer waters, a water molecule's chemical potential is the step from (H₂O)₁₂ to (H₂O)₁₃, by the means of about 16 searches of each. Without them, it's that of one molecule in the continuum, at 55.34 mol/L.", "protons": "With outer waters, the proton's chemical potential is calculated, as the step from (H₂O)₁₂ to H⁺(H₂O)₁₂. Without them it isn't calculated: its hydration free energy is −1112.5 kJ/mol, which Tissandier and colleagues derived from measurements (as given by Kelly, Cramer and Truhlar, J. Phys. Chem. B 111, 408).", "properties": "Charges, spins and Wiberg's bond orders are of ωB97M-V's orbitals in SMD, in intrinsic atomic orbitals that are built on the free atoms' Hartree–Fock orbitals. The frontier levels are that calculation's too, where the lowest empty one is often a diffuse state, and the dipole is about the centre of mass.", "tests": "Of 464 species that were searched again with twice the starts, 13 came out over 14 kJ/mol lower with outer waters, which is 2.5 powers of ten in a constant, and 13 as much higher. The largest fall was 25 kJ/mol. Of 925 searches of outer waters on ions that had several, 1 ended over 25 kJ/mol above their middle one, or the lower of two. Such a stray is left out, but wouldn't be noticed in a complex with a ligand, which nearly always has only one. In 189 reactions with no outer waters, ωB97M-V/def2-QZVPPD was 2.9 kJ/mol from the main method on average (4.2% of their free energies' mean size). In 189 reactions with no outer waters, ωB97M-V by Psi4 was 0.9 kJ/mol from the main method on average (1.3% of their free energies' mean size).", "runs": "The runs below include those on rival forms, whose warnings needn't apply to the forms that are used."}, "results": [{"model": "with 12 outer waters", "equation": "[Ca(C₆H₅O₇)(H₂O)₅]⁻ ⇌ [Ca(C₆H₅O₇)(OH)(H₂O)₃]²⁻ + H₂O + H⁺", "known_error": "Against 183 pKa values of complexes and oxoacids that were measured, or follow from measured constants, ωB97M-V's values with 12 outer waters were 1.6 powers of ten off on average (26% of their mean size), with a mean error of −0.3. The other methods' average misses were: PBE0-D3(BJ) 2.2, r²SCAN-D4 2.6, CCSD(T) 2.1 (on 81). Between like-charged cases that differ only in the ion or the ligand, the 1548 changes were off by 55% of their measured mean size, and 90% of the 1221 of a power of ten or more had the right sign. Within one oxidation state, the 563 changes were off by 80% of their measured mean size, and 85% of the 362 of a power of ten or more had the right sign. The check of ωB97M-V, whose marks were 2 powers of ten, 50% and 85%, was missed. For the 29 with this case's charges, the mean error was +0.0, with a standard deviation of 1.6. For the 6 with this ion, the mean error was −1.4, with a standard deviation of 2.6. For the 13 with this ligand, the mean error was −0.9, with a standard deviation of 1.4.", "scatter": "Independent searches of one solute's outer waters scatter by about 6 kJ/mol, which here is a standard deviation of about 1.4 in the value.", "pKa": {"ωB97M-V": 14.6, "PBE0-D3(BJ)": 11.2, "r²SCAN-D4": 12.1}, "agreement": "The 3 methods agree in sign, and span 3.4, or 23% of ωB97M-V's value. They share the structures and the model of the water, whose errors aren't in that spread."}, {"model": "with no outer waters", "equation": "[Ca(C₆H₅O₇)(H₂O)₅]⁻ ⇌ [Ca(C₆H₅O₇)(OH)(H₂O)₃]²⁻ + H₂O + H⁺", "known_error": "Against 184 pKa values of complexes and oxoacids that were measured, or follow from measured constants, ωB97M-V's values with no outer waters were 3.7 powers of ten off on average (61% of their mean size), with a mean error of −1.6. The other methods' average misses were: PBE0-D3(BJ) 3.7, r²SCAN-D4 3.6, LC-ωPBE-D3(BJ) 3.8, CCSD(T) 4.3 (on 98). Between like-charged cases that differ only in the ion or the ligand, the 1583 changes were off by 91% of their measured mean size, and 87% of the 1256 of a power of ten or more had the right sign. Within one oxidation state, the 564 changes were off by 118% of their measured mean size, and 85% of the 363 of a power of ten or more had the right sign. The check of ωB97M-V, whose marks were 2 powers of ten, 50% and 85%, was missed. For the 29 with this case's charges, the mean error was +2.8, with a standard deviation of 2.9. For the 6 with this ion, the mean error was −0.5, with a standard deviation of 2.7. For the 13 with this ligand, the mean error was −1.4, with a standard deviation of 2.1.", "pKa": {"ωB97M-V": 15.9, "PBE0-D3(BJ)": 16.8, "r²SCAN-D4": 16.5, "LC-ωPBE-D3(BJ)": 17.1}, "agreement": "The 4 methods agree in sign, and span 1.2, or 8% of ωB97M-V's value. They share the structures and the model of the water, whose errors aren't in that spread.", "in_another_continuum": {"ωB97M-V in C-PCM": 16.9}}], "free_energy's_parts_kJ_per_mol": {"ωB97M-V energy in a vacuum": 1681.5, "ωB97M-V SMD solvation": -393.4, "the protons' cited hydration": -1112.5, "B3LYP-D4 nuclear motion, with spin and symmetry": -84.6, "total with no outer waters": 91.0, "ωB97M-V change to the model with outer waters": -7.5, "total with 12 outer waters": 83.5}, "species": [{"species": "[Ca(C₆H₅O₇)(H₂O)₅]⁻", "spin": "singlet", "coordination_number": 8, "shape": "dodecahedral", "bonds_to_the_centre": [{"donor": "carboxyl O (like atom 2) of C₆H₅O₇", "B3LYP-D4_lengths_Å": [2.405], "ωB97M-V_bond_orders": [0.06]}, {"donor": "alcohol OH of C₆H₅O₇", "B3LYP-D4_lengths_Å": [2.419], "ωB97M-V_bond_orders": [0.05]}, {"donor": "carboxyl O (like atom 4) of C₆H₅O₇", "B3LYP-D4_lengths_Å": [2.422], "ωB97M-V_bond_orders": [0.06]}, {"donor": "H₂O", "B3LYP-D4_lengths_Å": [2.445, 2.462, 2.484, 2.493, 2.537], "ωB97M-V_bond_orders": [0.06, 0.06, 0.05, 0.06, 0.04]}], "ωB97M-V_charges_e": {"Ca": 1.75, "C₆H₅O₇": -2.78, "H₂O, on average": 0.01}, "the_ligands'_movable_protons_are_on": {"alcohol O, bound to the centre": 1}, "most_positive_proton": {"on": "O", "ωB97M-V_charge_e": 0.424, "B3LYP-D4_bond_length_Å": 0.97}, "ωB97M-V_levels_eV": {"highest filled": -9.429, "lowest empty": 0.553}, "ωB97M-V_dipole_D": 29.04, "ωB97M-V_SMD_solvation_energy_kJ_per_mol": -491.7, "B3LYP-D4_zero_point_energy_kJ_per_mol": 622.0, "symmetry_number": 0.5, "searched": {"relaxations by the learned potential": 308, "constitutions ranked by DFT": 32, "forms that DFT began to relax": 9}, "other_forms": [{"form": "[Ca(C₆H₅O₇)(H₂O)₄]⁻", "spin": "singlet", "shape": "capped octahedral", "donors": {"alcohol OH of C₆H₅O₇": 1, "carboxyl O (like atom 4) of C₆H₅O₇": 1, "carboxyl O (like atom 2) of C₆H₅O₇": 1, "H₂O": 4}, "the_ligands'_movable_protons_are_on": {"alcohol O, bound to the centre": 1}, "free_energy_above_it_with_no_outer_waters_kJ_per_mol": {"ωB97M-V": -2.2, "PBE0-D3(BJ)": -5.2, "r²SCAN-D4": -0.3, "LC-ωPBE-D3(BJ)": -7.6}}, {"form": "[Ca(C₆H₅O₇)(H₂O)₃]⁻", "spin": "singlet", "shape": "octahedral", "donors": {"alcohol OH of C₆H₅O₇": 1, "carboxyl O (like atom 4) of C₆H₅O₇": 1, "carboxyl O (like atom 2) of C₆H₅O₇": 1, "H₂O": 3}, "the_ligands'_movable_protons_are_on": {"alcohol O, bound to the centre": 1}, "free_energy_above_it_with_no_outer_waters_kJ_per_mol": {"ωB97M-V": 3.8, "PBE0-D3(BJ)": -4.5, "r²SCAN-D4": 7.9, "LC-ωPBE-D3(BJ)": -9.2}}], "B3LYP-D4_harmonic_wavenumbers_cm⁻¹": "27 38 45 48 57 70 78 79 89 92 98 108 119 127 134 138 141 148 158 177 181 190 207 218 222 230 236 246 254 270 274 286 300 305 318 346 377 383 390 396 408 410 418 497 526 555 583 610 618 622 676 710 748 834 840 897 911 918 948 953 1074 1086 1170 1190 1271 1299 1312 1380 1392 1406 1428 1434 1471 1544 1560 1573 1578 1589 1593 1602 1616 3050 3059 3118 3149 3179 3564 3615 3690 3771 3772 3821 3821 3828 3847 3850", "B3LYP-D4_atoms_Å": "Ca 0.000 0.000 0.000; O -1.880 0.705 -1.349; C -2.461 -0.377 -2.084; C -1.757 -0.445 -3.441; C -0.236 -0.643 -3.409; O 0.350 -0.717 -4.515; O 0.357 -0.721 -2.285; C -3.970 -0.096 -2.248; C -4.700 0.129 -0.914; O -5.849 -0.345 -0.765; O -4.090 0.825 -0.030; C -2.287 -1.732 -1.323; O -1.684 -1.705 -0.209; O -2.763 -2.756 -1.861; H -1.954 0.493 -3.986; H -2.189 -1.255 -4.048; H -4.452 -0.907 -2.805; H -4.081 0.830 -2.839; O 2.414 0.091 -0.772; O -1.734 0.569 1.698; O 1.216 0.587 2.058; O 0.845 -2.253 0.615; O 0.293 2.403 -0.345; H -2.603 0.999 -0.729; H 2.827 0.955 -0.924; H 2.081 -0.195 -1.649; H -2.630 0.592 1.307; H -1.672 1.371 2.238; H 0.808 0.425 2.923; H 2.141 0.317 2.163; H 1.173 -2.483 1.497; H -0.019 -2.698 0.528; H -0.450 2.926 -0.683; H 0.733 2.973 0.304", "forms_compared_with_outer_waters": {"about": "Each is from its own search, and as DFT left it. Their free energies are by ωB97M-V and the learned potential's vibrations, and are unsure by about 10 kJ/mol. ", "forms": [{"form": "[Ca(C₆H₅O₇)(H₂O)₅]⁻", "spin": "singlet", "shape": "square antiprismatic", "donors": {"alcohol OH of C₆H₅O₇": 1, "carboxyl O (like atom 4) of C₆H₅O₇": 1, "carboxyl O (like atom 2) of C₆H₅O₇": 1, "H₂O": 5}, "the_ligands'_movable_protons_are_on": {"alcohol O, bound to the centre": 1}, "free_energy_kJ_per_mol": 0}, {"form": "[Ca(C₆H₅O₇)(H₂O)₄]⁻", "spin": "singlet", "shape": "capped trigonal prismatic", "donors": {"alcohol OH of C₆H₅O₇": 1, "carboxyl O (like atom 4) of C₆H₅O₇": 1, "carboxyl O (like atom 2) of C₆H₅O₇": 1, "H₂O": 4}, "the_ligands'_movable_protons_are_on": {"alcohol O, bound to the centre": 1}, "free_energy_kJ_per_mol": 1}]}, "its_clusters_with_outer_waters": [{"hydrogen_bonds_given_to_the_outer_waters": 9, "hydrogen_bonds_taken_from_them": 10, "ωB97M-V_charge_on_them_e": -0.18, "B3LYP-D4_bonds_to_the_centre_Å": {"carboxyl O (like atom 2) of C₆H₅O₇": [2.415], "alcohol OH of C₆H₅O₇": [2.447], "carboxyl O (like atom 4) of C₆H₅O₇": [2.508], "H₂O": [2.43, 2.504, 2.51, 2.517, 2.606]}, "ωB97M-V_chemical_potential_less_that_with_no_outer_waters_kJ_per_mol": -28.2}], "the_first_cluster's_B3LYP-D4_atoms_Å": "Ca 0.000 0.000 0.000; O -1.375 0.828 -1.847; C -2.130 -0.213 -2.474; C -1.322 -0.708 -3.670; C 0.046 -1.286 -3.317; O 0.753 -1.727 -4.260; O 0.414 -1.307 -2.100; C -3.498 0.353 -2.913; C -4.284 1.028 -1.782; O -5.523 0.846 -1.718; O -3.631 1.766 -0.970; C -2.373 -1.376 -1.466; O -2.120 -1.128 -0.251; O -2.807 -2.467 -1.901; H -1.167 0.128 -4.370; H -1.884 -1.477 -4.218; H -4.106 -0.438 -3.369; H -3.316 1.123 -3.682; O 2.492 0.105 -0.281; O -1.909 1.147 1.353; O 0.797 0.372 2.359; O 0.369 -2.248 0.845; O 0.472 2.444 -0.271; H -2.054 1.403 -1.409; H 2.759 0.905 -0.793; H 2.806 -0.667 -0.808; H -2.657 1.176 0.728; H -1.820 2.068 1.690; H 0.138 -0.019 2.972; H 1.662 -0.062 2.531; H 1.266 -2.643 0.933; H -0.203 -2.954 0.474; H -0.335 2.971 -0.489; H 0.778 2.805 0.591; O 2.993 -3.174 0.990; H 3.092 -2.933 0.043; H 3.281 -2.373 1.478; O -6.790 2.147 0.318; H -6.296 1.691 -0.412; H -6.110 2.650 0.789; O -1.590 -0.567 3.459; H -1.889 0.069 2.764; H -1.960 -0.237 4.291; O -2.952 -2.579 1.885; H -2.720 -2.067 1.070; H -2.511 -2.067 2.591; O -0.191 -1.717 -6.807; H 0.546 -2.044 -7.344; H 0.154 -1.717 -5.876; O -1.509 -4.206 -0.051; H -1.994 -3.964 0.762; H -1.986 -3.697 -0.746; O -1.845 3.966 -0.570; H -1.864 4.045 0.408; H -2.555 3.326 -0.775; O 3.351 -0.641 2.168; H 4.133 -0.211 2.544; H 3.216 -0.239 1.273; O 2.861 -2.258 -1.636; H 3.381 -2.341 -2.448; H 1.934 -2.012 -1.918; O 2.762 2.423 -1.735; H 1.898 2.607 -1.292; H 3.367 3.104 -1.405; O 1.072 3.057 2.359; H 1.874 3.388 2.790; H 1.043 2.078 2.514; O -1.542 3.761 2.206; H -1.964 4.110 3.004; H -0.582 3.662 2.415"}, {"species": "[Ca(C₆H₅O₇)(OH)(H₂O)₃]²⁻", "spin": "singlet", "coordination_number": 7, "shape": "distorted capped trigonal prismatic", "opposite_each_other": ["H₂O and alcohol OH of C₆H₅O₇", "H₂O and carboxyl O (like atom 2) of C₆H₅O₇", "H₂O and carboxyl O (like atom 4) of C₆H₅O₇"], "bonds_to_the_centre": [{"donor": "carboxyl O (like atom 4) of C₆H₅O₇", "B3LYP-D4_lengths_Å": [2.342], "ωB97M-V_bond_orders": [0.08]}, {"donor": "alcohol OH of C₆H₅O₇", "B3LYP-D4_lengths_Å": [2.357], "ωB97M-V_bond_orders": [0.06]}, {"donor": "carboxyl O (like atom 2) of C₆H₅O₇", "B3LYP-D4_lengths_Å": [2.359], "ωB97M-V_bond_orders": [0.07]}, {"donor": "H₂O", "B3LYP-D4_lengths_Å": [2.403, 2.522, 2.538], "ωB97M-V_bond_orders": [0.06, 0.05, 0.04]}, {"donor": "OH", "B3LYP-D4_lengths_Å": [2.411], "ωB97M-V_bond_orders": [0.05]}], "ωB97M-V_charges_e": {"Ca": 1.76, "C₆H₅O₇": -2.87, "H₂O, on average": -0.05, "OH": -0.73}, "the_ligands'_movable_protons_are_on": {"alcohol O, bound to the centre": 1}, "most_positive_proton": {"on": "O", "ωB97M-V_charge_e": 0.428, "B3LYP-D4_bond_length_Å": 0.969}, "ωB97M-V_levels_eV": {"highest filled": -9.423, "lowest empty": 0.647}, "ωB97M-V_dipole_D": 22.68, "ωB97M-V_SMD_solvation_energy_kJ_per_mol": -854.3, "B3LYP-D4_zero_point_energy_kJ_per_mol": 522.4, "symmetry_number": 0.5, "searched": {"relaxations by the learned potential": 308, "constitutions ranked by DFT": 32, "forms that DFT began to relax": 9}, "other_forms": [{"form": "[Ca(C₆H₄O₇)(H₂O)₅]²⁻", "spin": "singlet", "shape": "capped trigonal prismatic", "donors": {"alcohol O of C₆H₄O₇": 1, "carboxyl O (like atom 2) of C₆H₄O₇": 1, "H₂O": 5}, "free_energy_above_it_with_no_outer_waters_kJ_per_mol": {"ωB97M-V": 26.2, "PBE0-D3(BJ)": 32.1, "r²SCAN-D4": 26.4, "LC-ωPBE-D3(BJ)": 34.0}}, {"form": "[Ca(C₆H₅O₇)(OH)(H₂O)₂]²⁻", "spin": "singlet", "shape": "octahedral", "donors": {"alcohol OH of C₆H₅O₇": 1, "carboxyl O (like atom 4) of C₆H₅O₇": 1, "carboxyl O (like atom 2) of C₆H₅O₇": 1, "H₂O": 2, "OH": 1}, "the_ligands'_movable_protons_are_on": {"alcohol O, bound to the centre": 1}, "free_energy_above_it_with_no_outer_waters_kJ_per_mol": {"ωB97M-V": 17.8, "PBE0-D3(BJ)": 16.2, "r²SCAN-D4": 20.9, "LC-ωPBE-D3(BJ)": 14.6}}], "B3LYP-D4_harmonic_wavenumbers_cm⁻¹": "4 27 36 39 48 52 55 66 76 83 91 118 130 137 142 155 168 182 196 229 245 260 274 278 293 305 308 315 333 343 352 358 364 400 451 500 517 519 554 569 628 679 708 778 791 812 843 907 914 938 958 959 979 1060 1108 1117 1244 1255 1304 1321 1379 1394 1401 1412 1434 1465 1562 1571 1574 1574 1592 1609 2924 3002 3046 3056 3113 3119 3144 3773 3818 3819 3825 3856", "B3LYP-D4_atoms_Å": "Ca 0.000 0.000 0.000; O 1.546 1.262 1.253; C 2.589 0.446 1.802; C 2.124 -0.196 3.122; C 0.887 -1.101 3.076; O 0.226 -1.205 1.995; O 0.585 -1.697 4.139; C 3.832 1.330 2.041; C 3.563 2.591 2.877; O 2.442 3.174 2.714; O 4.469 3.001 3.642; C 2.941 -0.660 0.767; O 2.226 -0.729 -0.281; O 3.898 -1.417 1.037; H 2.949 -0.782 3.554; H 1.905 0.605 3.847; H 4.210 1.677 1.064; H 4.628 0.741 2.512; O -1.308 -1.930 -0.582; O 0.013 0.159 -2.533; O -0.806 2.041 -1.001; O -2.033 1.071 1.038; H -1.665 -2.174 -1.449; H -0.347 2.890 -0.938; H -0.686 -0.250 -3.064; H -2.919 0.729 0.851; H -0.361 1.040 -2.207; H -1.789 1.667 0.261; H 1.622 2.133 1.742; H -1.630 -2.604 0.036", "forms_compared_with_outer_waters": {"about": "Each is from its own search, and as DFT left it. Their free energies are by ωB97M-V and the learned potential's vibrations, and are unsure by about 10 kJ/mol. ", "forms": [{"form": "[Ca(C₆H₅O₇)(OH)(H₂O)₃]²⁻", "spin": "singlet", "shape": "capped octahedral", "donors": {"alcohol OH of C₆H₅O₇": 1, "carboxyl O (like atom 4) of C₆H₅O₇": 1, "carboxyl O (like atom 2) of C₆H₅O₇": 1, "H₂O": 3, "OH": 1}, "the_ligands'_movable_protons_are_on": {"alcohol O, bound to the centre": 1}, "free_energy_kJ_per_mol": 0}, {"form": "[Ca(C₆H₅O₇)(OH)(H₂O)₃]²⁻", "spin": "singlet", "shape": "capped trigonal prismatic", "donors": {"alcohol OH of C₆H₅O₇": 1, "carboxyl O (like atom 4) of C₆H₅O₇": 1, "carboxyl O (like atom 2) of C₆H₅O₇": 1, "H₂O": 3, "OH": 1}, "the_ligands'_movable_protons_are_on": {"alcohol O, bound to the centre": 1}, "free_energy_kJ_per_mol": 19}]}, "its_clusters_with_outer_waters": [{"hydrogen_bonds_given_to_the_outer_waters": 6, "hydrogen_bonds_taken_from_them": 10, "ωB97M-V_charge_on_them_e": -0.53, "B3LYP-D4_bonds_to_the_centre_Å": {"alcohol OH of C₆H₅O₇": [2.397], "carboxyl O (like atom 4) of C₆H₅O₇": [2.405], "carboxyl O (like atom 2) of C₆H₅O₇": [2.474], "OH": [2.309], "H₂O": [2.471, 2.475, 2.493]}, "ωB97M-V_chemical_potential_less_that_with_no_outer_waters_kJ_per_mol": -51.8}], "the_first_cluster's_B3LYP-D4_atoms_Å": "Ca 0.000 0.000 0.000; O 1.255 1.251 1.614; C 2.328 0.522 2.217; C 1.796 -0.356 3.366; C 0.777 -1.425 2.977; O 0.482 -1.574 1.753; O 0.286 -2.124 3.902; C 3.386 1.515 2.741; C 2.837 2.564 3.709; O 1.674 3.019 3.496; O 3.587 2.949 4.651; C 2.970 -0.369 1.121; O 2.449 -0.349 -0.035; O 3.962 -1.055 1.459; H 2.636 -0.867 3.860; H 1.333 0.288 4.131; H 3.805 2.071 1.884; H 4.210 0.969 3.215; O -1.646 -1.741 -0.621; O 0.523 -0.650 -2.349; O -0.717 1.978 -0.952; O -1.818 0.458 1.609; H -2.016 -1.625 -1.524; H -0.094 2.661 -1.235; H -0.301 -0.883 -2.829; H -2.471 -0.271 1.674; H 1.063 -1.466 -2.326; H -2.310 1.267 1.346; H 1.089 2.020 2.213; H -2.392 -1.844 0.010; O -2.097 -1.040 -3.223; H -2.328 -0.066 -3.170; H -2.514 -1.387 -4.024; O 3.065 4.784 6.580; H 3.008 4.285 7.408; H 3.244 4.100 5.882; O -2.696 2.796 0.448; H -2.520 3.637 0.894; H -1.859 2.576 -0.117; O -3.272 -1.908 1.597; H -2.766 -2.579 2.130; H -4.211 -2.095 1.739; O -1.702 -3.688 2.923; H -0.959 -3.130 3.288; H -1.301 -4.152 2.171; O 2.268 -2.709 -1.453; H 1.574 -3.166 -0.923; H 2.457 -1.890 -0.934; O 4.701 -3.269 -0.007; H 4.487 -2.459 0.517; H 3.944 -3.320 -0.623; O -4.696 2.391 -1.345; H -5.064 3.234 -1.648; H -4.038 2.633 -0.644; O -2.457 1.568 -2.894; H -3.304 1.828 -2.471; H -1.764 1.737 -2.176; O 0.614 4.959 5.149; H 0.956 4.266 4.534; H 1.352 5.050 5.786; O 6.051 1.910 5.172; H 6.378 2.458 5.900; H 5.155 2.279 4.964; O 0.184 -3.751 0.142; H -0.545 -3.279 -0.313; H 0.373 -3.122 0.877"}], "run_times": ["a search by a learned potential (OrbMol-v2, with a cheap continuum), with single points and forces by B3LYP-D4 in C-PCM water in PySCF, 2 runs (39 to 40 atoms): 1,799 to 2,133 s each on 16 vCPUs (AMD EPYC).", "relaxation of the likeliest forms by B3LYP-D4 in C-PCM water, in PySCF, 3 runs (33 to 40 atoms): 863 to 2,454 s each on 16 vCPUs (AMD EPYC, Intel Xeon).", "a search by a learned potential (OrbMol-v2, with a cheap continuum), with single points by B3LYP-D4 in C-PCM water in PySCF (3 atoms): 18 s on 8 vCPUs (AMD EPYC).", "relaxation of the likeliest forms by B3LYP-D4 in C-PCM water, in PySCF (3 atoms): 17 s on 4 vCPUs (AMD EPYC).", "vibrations by B3LYP-D4 in C-PCM water, in PySCF (3 atoms): 5 s on 4 vCPUs (AMD EPYC).", "def2-TZVPD single points in PySCF, in four functionals in SMD water, and in ωB97M-V also in C-PCM and a vacuum (3 atoms): 11 s on 4 vCPUs (AMD EPYC).", "def2-TZVPD single points in PySCF, in four functionals in SMD water, and in ωB97M-V also in C-PCM and a vacuum, 8 runs (27 to 34 atoms): 820 to 1,981 s each on 8 vCPUs (AMD EPYC, Intel Xeon).", "def2-TZVPD single points in PySCF, in four functionals in SMD water, and in ωB97M-V also in C-PCM and a vacuum (40 atoms): 1,036 s on 16 vCPUs (AMD EPYC).", "vibrations by B3LYP-D4 in C-PCM water, in PySCF, 5 runs (30 to 34 atoms): 879 to 2,400 s each on 32 vCPUs (AMD EPYC, Intel Xeon).", "vibrations by B3LYP-D4 in C-PCM water, in PySCF, 2 runs (27 to 28 atoms): 1,047 to 2,109 s each on 16 vCPUs (AMD EPYC, Intel Xeon).", "a search of outer waters by a learned potential (OrbMol-v2, with a cheap continuum), 4 runs (66 to 70 atoms): 1,457 to 1,687 s each on 32 vCPUs (AMD EPYC).", "relaxation with outer waters by B3LYP-D4 in C-PCM water, in PySCF, 4 runs (66 to 70 atoms): 1,086 to 4,032 s each on 32 vCPUs (AMD EPYC, Intel Xeon).", "def2-TZVPD single points in PySCF, in three functionals in SMD water, 4 runs (66 to 70 atoms): 1,055 to 1,689 s each on 60 vCPUs (AMD EPYC, Intel Xeon).", "vibrations with outer waters by B3LYP-D4 in C-PCM water, in PySCF, 10 runs (66 to 70 atoms): 3,106 to 8,256 s each on 32 vCPUs (AMD EPYC, Intel Xeon).", "a search for forms with more bound waters by a learned potential (OrbMol-v2, with a cheap continuum), with single points by B3LYP-D4 in C-PCM water in PySCF (33 atoms): 199 s on 8 vCPUs (AMD EPYC)."]}